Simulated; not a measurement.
{"formula": "Ca2Ni3RhP4", "space_group": "P-4m2", "property": "plasma frequency and Fermi velocity", "method": {"name": "r²SCAN", "program": "The DFT code and BoltzTraP2 26.3.1", "known_error": "In our tests on 28 metals, its plasma frequencies missed the measured ones by 13% in the median and were mostly too high, most of all in the magnets Fe and FeSn, at 1.7 and 2.6 times the measured."}, "notes": ["BoltzTraP2 interpolated the bands from 8472 irreducible k-points. The sums over the Fermi surface are at 300 K, without spin–orbit coupling. The plasma frequency is Drude's, unscreened. All electrons are taken to have one mean free path λ, which isn't calculated. Correlations that make electrons heavier are left out.", "These are the figures of the magnetic order that is given, and can change much with that order.", "The remaining notes are on the crystal's structure and ground state.", "r²SCAN can give a metal moments that are too large, or that the real one lacks, and can choose the wrong order."], "caution": "The crystal's structure or ground state is in some doubt; see the notes after the results.", "values": {"plasma_frequency_eV": 3.47, "rms_fermi_velocity_1e5_m_per_s": 3.56, "resistivity_times_mean_free_path_1e-16_ohm_m2": 17.0, "lowest_plasma_frequency_eV": 2.51, "highest_plasma_frequency_eV": 3.87, "resistivity_times_mean_free_path_along_best_axis_1e-16_ohm_m2": 13.6, "resistivity_times_mean_free_path_along_worst_axis_1e-16_ohm_m2": 33.8}, "structure": {"cell": {"a": 3.968, "c": 9.339}, "sites": [["Ca", "2g", 0, 0.5, 0.2592], ["Ni", "1a", 0, 0, 0], ["Ni", "2g", 0, 0.5, 0.6157], ["Rh", "1b", 0.5, 0.5, 0], ["P", "1c", 0.5, 0.5, 0.5], ["P", "1d", 0, 0, 0.5], ["P", "2g", 0, 0.5, 0.8593]], "relaxed_in": "r²SCAN", "starting_structure": "a calculated one from the Alexandria database"}, "ground_state": {"method": "r²SCAN", "program": "dft", "energy_above_hull_meV_per_atom": 61, "magnetic_order": "antiferromagnetic", "kind_of_order_is_decided_in_this_method": false}, "notes_on_the_results": {"notes": ["The plasma frequency is 3.87 eV in the ab plane and 2.51 along c, with a root mean square of 3.47. On their own k-mesh, these sums have 0.54 states per eV and atom at the Fermi level.", "The resistivity times λ is 13.6 × 10⁻¹⁶ Ω m² in the ab plane and 33.8 along c, with a harmonic mean of 17.0.", "The remaining notes are on the crystal's structure and ground state.", "The magnetic order is undecided, since the lowest states are too close to rank with confidence."]}, "run_times": {"this_property": ["r²SCAN single point with band energies, 47 runs (20 atoms, 400 k-points, spin-polarised): from 42 s (bands at 44 k-points) to 3.1 min (bands at 368 k-points) on 16 vCPUs (AMD EPYC), summing to 1.9 h.", "BoltzTraP2, band interpolation and Boltzmann transport, 5 runs (20 atoms): from 5 s (24 bands, 200 irreducible k-points) to 41 s (24 bands, 1,200 irreducible k-points) on 4 vCPUs, summing to 68 s.", "BoltzTraP2, band interpolation and Boltzmann transport, 2 runs (20 atoms, 24 bands): 54 s (3,180 irreducible k-points) and 7.3 min (8,472 irreducible k-points) on 32 vCPUs (AMD EPYC).", "Together these used 34 vCPU-hours."]}}